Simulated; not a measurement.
{"formula": "C8H6Br2HgN4", "space_group": "P2_1/c", "property": "Seebeck coefficient against doping and temperature", "of": {"carriers": "electrons"}, "method": {"name": "Boltzmann equation at a constant relaxation time, on HSE06's bands with spin–orbit coupling, as our own script fitted them to its levels and r²SCAN's", "program": "The DFT code and BoltzTraP2 26.3.1", "known_error": "In our only tests with gaps over 1 eV in r²SCAN, on three oxides and TiCoSb, whose gaps reach 2.2 eV, it fell short of all 14 measured coefficients, typically by a third. Our checks add no k-points between the lines that a note describes, so a value can occasionally be off by several times what they show, above all where many bands cross near an edge, as in a supercell."}, "notes": ["Each mass is that of one parabolic band with as many electrons and the same conductivity or Seebeck coefficient.", "While one sign of carrier conducts, the coefficient depends on how the relaxation time changes with energy, and not on its length. The second set of values has scattering in proportion to the density of states, which in doped crystals missed measurements by more, nearly always falling short, and sometimes had the wrong sign.", "The highest power factor is sought among the dopings of 10¹⁷ to 10²¹ per cm³ that give the coefficient the carriers' own sign, and leave the Fermi level within 0.5 eV of the gap.", "Doping only moves the Fermi level in the static crystal's bands, which is crude at 10²¹ per cm³. Phonon drag and polarons are left out, and whether the crystal can be so doped or so heated isn't calculated.", "The remaining notes are on the crystal's structure and ground state.", "The gap in r²SCAN+rVV10 is typically 20 to 30% too narrow, by our tests."], "caution": "Some of these results are doubtful; see the notes after them.", "structure": {"cell": {"a": 10.716, "b": 3.947, "c": 12.744, "beta": 93.95}, "sites": [["Hg", "2a", 0, 0, 0], ["C", "4e", 0.2466, 0.2096, 0.3494], ["C", "4e", 0.3239, 0.0001, 0.9944], ["C", "4e", 0.3682, 0.1531, 0.3212], ["C", "4e", 0.4457, 0.0623, 0.967], ["N", "4e", 0.2255, 0.1133, 0.9354], ["N", "4e", 0.4674, 0.2341, 0.8793], ["H", "4e", 0.166, 0.1108, 0.3031], ["H", "4e", 0.3057, 0.6453, 0.5639], ["H", "4e", 0.3858, 0.0124, 0.2504], ["Br", "4e", 0.0906, 0.5978, 0.1413]], "relaxed_in": "r²SCAN+rVV10", "starting_structure": "a measured one from the Crystallography Open Database"}, "values": {"net_doping_per_cm3": [1e+18, 1e+19, 1e+20, 1e+21], "seebeck_coefficient_microvolt_per_K": {"300 K": [-666, -468, -269, -71], "600 K": [-708, -509, -310, -105], "900 K": [-727, -528, -329, -122]}, "seebeck_coefficient_with_scattering_by_density_of_states_microvolt_per_K": {"300 K": [-677, -479, -282, -100], "600 K": [-731, -532, -334, -128], "900 K": [-746, -548, -348, -138]}, "seebeck_coefficient_by_axis_microvolt_per_K": {"best conducting": {"300 K": [-684, -486, -287, -84], "600 K": [-721, -523, -323, -114], "900 K": [-736, -538, -338, -129]}, "second": {"300 K": [-623, -424, -223, 0], "600 K": [-653, -455, -254, null], "900 K": [-674, -476, -276, null]}, "third": {"300 K": [null, null, null, null], "600 K": [null, null, null, null], "900 K": [null, null, null, null]}}, "conductivity_over_relaxation_time_1e18_per_ohm_m_s": {"300 K": [0.0095, 0.095, 0.93, 7.4], "600 K": [0.0076, 0.076, 0.75, 6.4], "900 K": [0.0065, 0.065, 0.64, 5.6]}, "conductivity_over_relaxation_time_by_axis_1e18_per_ohm_m_s": {"best conducting": {"300 K": [0.02, 0.2, 2.0, 19], "600 K": [0.018, 0.18, 1.8, 17], "900 K": [0.017, 0.17, 1.6, 15]}, "second": {"300 K": [0.0083, 0.082, 0.77, 3.4], "600 K": [0.0045, 0.044, 0.42, 2.3], "900 K": [0.003, 0.029, 0.28, 1.8]}, "third": {"300 K": [null, null, null, null], "600 K": [null, null, null, null], "900 K": [null, null, null, null]}}, "fermi_level_above_the_conduction_band_bottom_eV": {"300 K": [-0.15, -0.09, -0.03, 0.06], "600 K": [-0.34, -0.22, -0.1, 0.06], "900 K": [-0.54, -0.36, -0.18, 0.04]}, "conductivity_mass_in_electron_masses": {"300 K": [3.0, 3.0, 3.0, 3.8], "600 K": [3.7, 3.7, 3.8, 4.4], "900 K": [4.3, 4.3, 4.4, 5.0]}, "seebeck_mass_in_electron_masses": {"300 K": [3.8, 3.8, 3.7, 2.4], "600 K": [2.6, 2.6, 2.6, 1.9], "900 K": [2.0, 2.0, 2.0, 1.5]}, "highest_power_factor_over_relaxation_time_1e10_W_per_m_K2_s": {"300 K": 8.0, "600 K": 10, "900 K": 11}, "doping_at_that_power_factor_per_cm3": {"300 K": 3e+20, "600 K": 4e+20, "900 K": 5e+20}, "seebeck_coefficient_at_that_power_factor_microvolt_per_K": {"300 K": -186, "600 K": -192, "900 K": -193}, "gap_of_these_bands_eV": 3.09}, "ground_state": {"method": "r²SCAN+rVV10", "program": "dft", "energy_above_hull_meV_per_atom": 273, "magnetic_order": "none"}, "notes_on_the_results": {"notes": ["The bands are r²SCAN's, corrected by a fit to HSE06's own levels at 48 k-points. Near the edges the fit misses a point that is left out of it by about 8 meV, on average.", "The bands have a gap of 3.09 eV, against a gap of 2.18 eV in r²SCAN with spin–orbit coupling.", "The sums count the calculated bands' states within 1.2 eV of the band edges, with BoltzTraP2's limit on the Fermi function's argument (fd._FD_XMAX) set to 60. For the second set, our script finds the mean squared velocity at each energy in bins of 0.005 meV, on up to eight randomly shifted k-meshes.", "BoltzTraP2 interpolated the bands from 784 k-points that symmetry leaves distinct, and misses further points near the edges by about 1 meV. The crystal's lattice planes lie up to 12.7 Å apart, so each k-point near a band edge was put on a line of 16 across the zone, at right angles to those planes. As a check, the sums were repeated with lines of half as many, and with a Fourier series that is smoother from one line to the next, each time with other random shifts. That changes the given tables of Seebeck coefficients and conductivities by 5% or less, with a coefficient's size taken as at least 86 μV/K and at most 500. Any that it changes by over 5%, or doesn't give, is null, as is an axis's coefficient wherever its conductivity is. So is any mass or power factor that rests on one, or itself changes by over 10%, or whose best doping isn't settled. The values along an axis are null wherever it conducts under 2% as well as the best, since the fit's errors of a few meV can exceed the bands' own dispersion along it.", "The values without an axis are for grains of all orientations side by side. In so low a symmetry the axes are the conductivity's principal ones, which are found anew at each doping and temperature. It can conduct under 5% as well along the third as it does at best, so the coefficient there is of little use.", "The remaining notes are on the crystal's structure and ground state.", "Its volume ends 5% smaller than in the measured structure from which it began. The calculation leaves out thermal and zero-point expansion."]}, "run_times": {"this_property": ["r²SCAN single point (42 atoms, 20 k-points): 19 s on 4 vCPUs (AMD EPYC).", "r²SCAN single point (42 atoms, 84 k-points): 17 s on 16 vCPUs (AMD EPYC).", "r²SCAN single point with band energies, 3 runs (42 atoms, 20 k-points): from 7 s (bands at 10 k-points) to 19 s (bands at 65 k-points) on 16 vCPUs (AMD EPYC), summing to 41 s.", "r²SCAN+SOC single point with band energies, 7 runs (42 atoms, 20 k-points): from 24 s (bands at 6 k-points) to 90 s (bands at 55 k-points) on 16 vCPUs, summing to 7.2 min.", "Gaussian-process model of a hybrid's correction to the bands, 4 runs: 1 to 2 s each on 4 vCPUs (Intel Xeon), summing to 6 s.", "HSE06+SOC single point with band energies, 6 runs (42 atoms, 10 k-points, light settings): from 97 s (bands at 6 k-points) to 3.7 min (bands at 9 k-points) on 32 vCPUs (Intel Xeon), summing to 15 min.", "r²SCAN+SOC single point with band energies, 8 runs (42 atoms, 20 k-points): from 58 s to 1.7 min (both of those: bands at 73 k-points) on 16 vCPUs (Intel Xeon), summing to 11 min.", "BoltzTraP2, band interpolation and Boltzmann transport, 3 runs (42 atoms, 17 bands): from 11 s (400 irreducible k-points) to 22 s (784 irreducible k-points) on 4 vCPUs, summing to 51 s.", "Together these used 13 vCPU-hours."]}}